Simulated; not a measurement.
{"formula": "TaVCrRu", "space_group": "P4mm", "property": "orbital make-up of the electronic states", "method": {"name": "r²SCAN, with Löwdin's projections of the states", "program": "our DFT code", "known_error": "In our tests on 61 crystals, our DFT code and VASP agreed within 0.05 eV on a centre and 1 point on a share nine times in ten, but another choice of orbitals often changes a share by 10 to 60% of itself, and typically moves a centre by 0.1 eV, or by 0.3 for an early metal's d and 0.7 for a metal's p."}, "notes": ["Our DFT code projects the states on free atoms' orbitals, made orthogonal by Löwdin's method, and our own script averages over energy, so counts and shares are approximate.", "A shell's centre is the mean energy of the middle 80% of its filled states, over all its element's atoms, and its marks are the means around their 10% and 90% points. Its count includes its share of the bonds, so a formally empty shell has one too.", "Energies are from the Fermi level, and states are counted down to −12 eV, or −17 for Ta 5d, V 3d and Cr 3d. A shell may have gaps between its marks, so its centre is a mean and needn't be a level. Weight in a distant band can pull a mark far out, and the centre too.", "Densities of states are of both spins, and are converged to about 5%, except beside narrow peaks and in dips. Those at the Fermi level are averaged over about 0.1 eV, so beside a steep edge they take in its tail.", "The rest of the states lies in shells that aren't named, such as most elements' outer s, or in no orbital, as between the atoms. Most metals' empty p shells aren't projected on, so their neighbours' counts and shares take in part of that weight.", "These states are calculated without spin–orbit coupling, which would split Ta 5d.", "The remaining notes are on the crystal's structure and ground state.", "r²SCAN puts the magnetic metals Cr, Fe and Co too low in energy beside many of their compounds, so one that has been made can seem unstable, most of all where that element is among its competing phases."], "values": {"filled_shells": {"Ta 5d": {"electrons_per_atom": 3.9, "centre_eV": -3.0, "lower_mark_eV": -5.0, "upper_mark_eV": -1.1}, "V 3d": {"electrons_per_atom": 3.8, "centre_eV": -2.26, "lower_mark_eV": -4.3, "upper_mark_eV": -0.8}, "Cr 3d": {"electrons_per_atom": 5.3, "centre_eV": -1.8, "lower_mark_eV": -3.7, "upper_mark_eV": -0.6}, "Ru 4d": {"electrons_per_atom": 7.3, "centre_eV": -3.34, "lower_mark_eV": -5.0, "upper_mark_eV": -1.5}}, "states_at_the_fermi_level_per_eV_per_atom": 0.31, "mean_states_per_eV_per_atom_in_ranges_from_the_fermi_level": {"−1.5 to 0 eV": 0.89, "−0.3 to 0 eV": 0.31, "0 to 0.3 eV": 0.44, "0 to 1.5 eV": 1.18}, "shares_at_the_fermi_level_percent": {"V 3d": 26, "Cr 3d": 25, "Ta 5d": 15, "Ru 4d": 15, "the rest": 19}, "states_at_the_fermi_level_per_eV_per_atom_of_its_element": {"Ta 5d": 0.19, "V 3d": 0.33, "Cr 3d": 0.31, "Ru 4d": 0.19}}, "structure": {"cell": {"a": 3.027, "c": 6.096}, "sites": [["Ta", "1a", 0, 0, 0], ["V", "1a", 0, 0, 0.4791], ["Cr", "1b", 0.5, 0.5, 0.2542], ["Ru", "1b", 0.5, 0.5, 0.731]], "relaxed_in": "r²SCAN", "starting_structure": "a calculated one from the Alexandria database"}, "ground_state": {"method": "r²SCAN", "program": "our DFT code", "energy_above_hull_meV_per_atom": 54, "magnetic_order": "none"}, "notes_on_the_results": {"notes": ["Within 1.5 eV of the Fermi level the density of states, per eV and atom and averaged over about 0.1 eV, is highest (2.14) at +1.25 eV. Within 1.5 eV of the Fermi level it is lowest (0.27) at −0.10 eV."]}, "run_times": {"this_property": ["Our DFT code, r²SCAN single point with density of states (4 atoms, 864 k-points, 5,324-point k-mesh for the density of states): 40 s on 4 vCPUs (AMD EPYC)."]}}